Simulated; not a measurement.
{"formula": "SrBiBS4", "space_group": "C2/m", "property": "Seebeck coefficient against doping and temperature", "of": {"carriers": "electrons"}, "method": {"name": "Boltzmann equation at a constant relaxation time, on HSE06's bands with spin–orbit coupling, as our own script fitted them to its levels and r²SCAN's", "program": "The DFT code and BoltzTraP2 26.3.1", "known_error": "In our only tests with gaps over 1 eV in r²SCAN, on three oxides and TiCoSb, whose gaps reach 2.2 eV, it fell short of all 14 measured coefficients, typically by a third."}, "notes": ["BoltzTraP2 interpolated the bands from 430 k-points that symmetry leaves distinct, and misses further points near the edges by about 1 meV.", "Each mass is that of one parabolic band with as many electrons and the same conductivity or Seebeck coefficient.", "While one sign of carrier conducts, the coefficient depends on how the relaxation time changes with energy, and not on its length. The second set of values has scattering in proportion to the density of states, which in doped crystals missed measurements by more, nearly always falling short, and sometimes had the wrong sign.", "The highest power factor is sought among the dopings of 10¹⁷ to 10²¹ per cm³ that give the coefficient the carriers' own sign, and leave the Fermi level within 0.5 eV of the gap.", "Doping only moves the Fermi level in the static crystal's bands, which is crude at 10²¹ per cm³. Phonon drag and polarons are left out, and whether the crystal can be so doped or so heated isn't calculated.", "The remaining notes are on the crystal's structure and ground state.", "Without spin–orbit coupling, the gap in r²SCAN+rVV10 of a compound of Pb, Bi or Po can be far wider than the real one, as it is in PbTe and Bi₂Te₃.", "With spin–orbit coupling a gap in r²SCAN+rVV10 is usually too narrow, so it needn't be nearer the real one than the gap without."], "caution": "Some of these results are doubtful; see the notes after them.", "structure": {"cell": {"a": 14.269, "b": 6.168, "c": 7.489, "beta": 102.11}, "sites": [["Sr", "4i", 0.1836, 0, 0.1862], ["Bi", "4i", 0.4605, 0, 0.2421], ["B", "4i", 0.1058, 0, 0.6533], ["S", "4i", 0.0343, 0, 0.8241], ["S", "4i", 0.3383, 0, 0.9432], ["S", "8j", 0.1411, 0.2518, 0.5661]], "relaxed_in": "r²SCAN+rVV10", "starting_structure": "a calculated one, made by putting other elements into a structure from the Materials Project or the Crystallography Open Database and relaxing it with the learned potential PET-OMat"}, "values": {"net_doping_per_cm3": [1e+18, 1e+19, 1e+20, 1e+21], "seebeck_coefficient_microvolt_per_K": {"300 K": [-616, -418, -223, -51], "600 K": [-683, -485, -287, -106], "900 K": [-723, -525, -327, -136]}, "seebeck_coefficient_with_scattering_by_density_of_states_microvolt_per_K": {"300 K": [-594, -397, -211, -32], "600 K": [-670, -472, -275, -74], "900 K": [-701, -503, -304, -106]}, "seebeck_coefficient_by_axis_microvolt_per_K": {"best conducting": {"300 K": [-621, -423, -228, -51], "600 K": [-686, -487, -290, -104], "900 K": [-722, -524, -326, -133]}, "second": {"300 K": [-559, -360, -162, -59], "600 K": [-644, -446, -254, -166], "900 K": [-740, -542, -351, -206]}, "third": {"300 K": [-585, -386, -187, -42], "600 K": [-648, -450, -253, -95], "900 K": [-701, -503, -307, -134]}}, "conductivity_over_relaxation_time_1e18_per_ohm_m_s": {"300 K": [0.041, 0.41, 4.0, 35], "600 K": [0.037, 0.37, 3.7, 34], "900 K": [0.035, 0.35, 3.5, 33]}, "conductivity_over_relaxation_time_by_axis_1e18_per_ohm_m_s": {"best conducting": {"300 K": [0.11, 1.1, 11, 100], "600 K": [0.11, 1.1, 10, 98], "900 K": [0.099, 0.99, 9.9, 92]}, "second": {"300 K": [0.0093, 0.092, 0.79, 2.2], "600 K": [0.0055, 0.054, 0.5, 3.6], "900 K": [0.0049, 0.048, 0.47, 4.7]}, "third": {"300 K": [0.0024, 0.024, 0.22, 1.0], "600 K": [0.0017, 0.017, 0.16, 1.1], "900 K": [0.0014, 0.014, 0.13, 1.1]}}, "fermi_level_above_the_conduction_band_bottom_eV": {"300 K": [-0.13, -0.07, 0.0, 0.14], "600 K": [-0.3, -0.18, -0.06, 0.13], "900 K": [-0.49, -0.31, -0.13, 0.11]}, "conductivity_mass_in_electron_masses": {"300 K": [0.69, 0.69, 0.7, 0.82], "600 K": [0.75, 0.75, 0.76, 0.82], "900 K": [0.8, 0.8, 0.81, 0.86]}, "seebeck_mass_in_electron_masses": {"300 K": [2.6, 2.6, 2.5, 1.7], "600 K": [2.2, 2.2, 2.1, 1.9], "900 K": [2.0, 2.0, 2.0, 1.8]}, "highest_power_factor_over_relaxation_time_1e10_W_per_m_K2_s": {"300 K": 22, "600 K": 42, "900 K": 63}, "doping_at_that_power_factor_per_cm3": {"300 K": 2e+20, "600 K": 4e+20, "900 K": 7e+20}, "seebeck_coefficient_at_that_power_factor_microvolt_per_K": {"300 K": -169, "600 K": -166, "900 K": -166}, "gap_of_these_bands_eV": 2.07}, "ground_state": {"method": "r²SCAN+rVV10", "program": "dft", "energy_above_hull_meV_per_atom": 19, "magnetic_order": "none"}, "notes_on_the_results": {"notes": ["The bands are r²SCAN's, corrected by a fit to HSE06's own levels at 36 k-points. Near the edges the fit misses a point that is left out of it by about 3 meV, on average.", "The bands have a gap of 2.07 eV, against a gap of 1.67 eV in r²SCAN with spin–orbit coupling.", "Within 0.3 eV of their bottom, the conduction bands have minima at a point near k = (0.71, 0.49, −0.37) (2 valleys), at the zone-boundary point k = (0, 0, 0.5) (one valley, 0.17 eV higher), at the zone-boundary point k = (0.5, 0.5, −0.5) (2 valleys, 0.18 eV higher), at the zone-boundary point k = (0.5, 0.5, 0) (2 valleys, 0.19 eV higher) and further off at other points. Here k is in the reciprocal axes of the conventional cell. Valleys with a barrier of under 15 meV between them count as one.", "The values without an axis are for grains of all orientations side by side. In so low a symmetry the axes are the conductivity's principal ones, which are found anew at each doping and temperature. It can conduct under 5% as well along the second and along the third as it does at best, so the coefficient there is of little use."]}, "run_times": {"this_property": ["r²SCAN single point, 2 runs (14 atoms): 11 s (36 k-points) and 19 s (120 k-points) on 4 vCPUs (AMD EPYC).", "r²SCAN single point with band energies (14 atoms, 36 k-points, bands at 78 k-points): 8 s on 16 vCPUs (AMD EPYC).", "r²SCAN single point with band energies (14 atoms, 36 k-points, bands at 20 k-points): 13 s on 4 vCPUs (AMD EPYC).", "r²SCAN+SOC single point with band energies, 6 runs (14 atoms, 36 k-points): from 18 s (bands at 6 k-points) to 51 s (bands at 86 k-points) on 16 vCPUs, summing to 3.9 min.", "Gaussian-process model of a hybrid's correction to the bands, 3 runs: 2 s each on 4 vCPUs (Intel Xeon), summing to 6 s.", "HSE06+SOC single point with band energies, 2 runs (14 atoms, 15 k-points, light settings): 1.8 min (bands at 12 k-points) and 3.7 min (bands at 18 k-points) on 16 vCPUs (Intel Xeon).", "BoltzTraP2, band interpolation and Boltzmann transport (14 atoms, 10 bands, 430 irreducible k-points): 7 s on 4 vCPUs (Intel Xeon).", "BoltzTraP2, band interpolation and search for valleys (14 atoms, 10 bands, 430 irreducible k-points): 4 s on 4 vCPUs (Intel Xeon).", "Together these used 2.6 vCPU-hours."]}}